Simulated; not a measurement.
{"formula": "TaNi9In2", "space_group": "P4/mmm", "property": "magnetic ground state among collinear orders", "method": {"name": "r²SCAN", "program": "dft", "known_error": "On metals of V to Ni other than oxides and halides in our tests, it told rightly whether a magnet has a net moment or is an antiferromagnet in 82 of 96, made strong magnets' net moments 14% too large on average, and gave moments to 13 of 22 that have no magnetic order. Its competing phases and elements may have used any of our builds. Put on one zero, their energies agreed within 0.13 meV per atom in nine of ten, but about one magnetic run in fifty ended in another state."}, "notes": ["The moments are spins alone, and a site's is that within a sphere whose radius is about 0.4 of its atom's shortest bond.", "A label such as Ni2 counts that element's sites, in the structure's order.", "The values with spin–orbit coupling rest on a further run, with no atom moved and the spins started along c. All the others leave it out.", "Moments that are too large can reverse the polarisation's sign, as they do in iron.", "In our tests r²SCAN made most magnetic metals' net moments too large, a few by over half. A weak moment can be several times too large, and even a large one may not be real."], "caution": "Some of these results are doubtful; see the notes after them.", "structure": {"cell": {"a": 3.673, "c": 11.005}, "sites": [["Ta", "1a", 0, 0, 0], ["Ni", "1c", 0.5, 0.5, 0], ["Ni", "2e", 0, 0.5, 0.5], ["Ni", "2h", 0.5, 0.5, 0.3316], ["Ni", "4i", 0, 0.5, 0.1592], ["In", "2g", 0, 0, 0.3321]], "relaxed_in": "r²SCAN", "starting_structure": "a calculated one, made by putting other elements into a structure from the Materials Project or the Crystallography Open Database and relaxing it with the learned potential PET-OMat"}, "values": {"magnetic_order": "ferromagnetic", "kind_of_order_is_decided_in_this_method": false, "net_moment_μB_per_formula_unit": 0.72, "magnetisation_T": 0.056, "site_moments_μB": {"Ni2": 0.25, "Ni3": 0.15}, "spin_polarisation_at_fermi_level_percent": -73, "with_spin_orbit": {"sizes_of_spin_moments_μB": {"Ni": {"from": 0.01, "to": 0.23}}, "net_spin_moment_μB_per_formula_unit": 0.68}, "without_it_on_the_same_k_points": {"sizes_of_spin_moments_μB": {"Ni": {"from": 0.01, "to": 0.23}}, "net_spin_moment_μB_per_formula_unit": 0.69}, "list_of_orders": [{"order": "parallel spins (0.2 μB on only half of the Ni)", "energy_meV_per_magnetic_atom": 0}, {"order": "spins opposed in none of the Ni2–Ni2 pairs at 2.60 Å and all of the Ni3–Ni3 pairs at 7.30 Å", "energy_meV_per_magnetic_atom": 0.8}, {"order": "spins opposed in half of the Ni2–Ni2 pairs at 2.60 Å and none of the Ni3–Ni3 pairs at 7.30 Å (0.2 μB on only 1/4 of the Ni)", "energy_meV_per_magnetic_atom": 4.3}]}, "ground_state": {"method": "r²SCAN", "program": "dft", "energy_above_hull_meV_per_atom": 23}, "notes_on_the_results": {"notes": ["By their coarse meshes of k-points, the list's energies can be several meV off.", "The polarisation is averaged over about 0.1 eV, and is negative since it favours the minority spin.", "The magnetic order is undecided, since the lowest states are too close to rank with confidence. One of them has opposed spins and no net moment, and the values are for another. DFT often gives a metal weak moments that the real one lacks, so this one's may not be real.", "This is the lowest state found from 11 collinear starts. The list's distances and energies, per magnetic atom, are from rougher runs with fewer k-points, on the structure relaxed from parallel spins. With the full k-points, and relaxed only where that promised a gain, the best other state lies 0.4 meV per magnetic atom higher. The list leaves out the state without moments, which lies at +5.9. The atoms that count as magnetic here are 4/9 of the Ni."]}}